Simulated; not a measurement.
{"formula": "AuScS2", "space_group": "R-3m", "property": "refractive index and optical absorption", "method": {"name": "r²SCAN by independent particles, moved to HSE06's gap, without excitons, local fields, phonons or spin–orbit coupling", "program": "dft", "known_error": "In our tests on 54 crystals with direct gaps over 1.2 eV, it missed the refractive index measured below the gap by 3% on average, while Abbe numbers were about a quarter too high, and absorption near the edge was often only half the measured."}, "notes": ["If p, d or f levels of Au form a band edge, spin–orbit coupling mixes them, which can shrink the spread between polarisations.", "The onsets share the error of HSE06's gap. In our tests on 150 semiconductors to which it gave 1 to 4 eV, HSE06 missed the measured gap by 0.3 eV on average, and was up to about 1 eV too narrow in ionic ones.", "Coordinates of k are in the reciprocal axes of the conventional cell.", "The remaining notes are on the crystal's structure and ground state.", "The gap in r²SCAN is typically 20 to 30% too narrow, by our tests.", "With spin–orbit coupling a gap in r²SCAN is usually too narrow, so it needn't be nearer the real one than the gap without."], "caution": "Some of these results are doubtful; see the notes after them.", "values": {"refractive_index_at_long_wavelengths": 2.55, "electronic_permittivity": 6.53, "refractive_index_at_589_nm": 2.75, "refractive_index_at_589_nm_by_polarisation": {"across c": 2.64, "along c": 2.95}, "birefringence_at_long_wavelengths": 0.296, "birefringence_at_589_nm": 0.309, "abbe_number": null, "onset_of_direct_absorption_at_1_per_μm_eV": 3.12, "onset_above_band_gap_eV": 0.96, "onset_of_direct_absorption_at_10_per_μm_eV": 3.3, "direct_absorption_at_589_nm_per_μm": 0, "efficiency_of_an_ideal_solar_cell_0.5_μm_thick_by_direct_absorption_percent": 2.1}, "structure": {"cell": {"a": 3.793, "c": 21.913}, "sites": [["Au", "3a", 0, 0, 0], ["Sc", "3b", 0, 0, 0.5], ["S", "6c", 0, 0, 0.1044]], "relaxed_in": "r²SCAN", "starting_structure": "a calculated one, made by putting other elements into a structure from the Materials Project or the Crystallography Open Database and relaxing it with the learned potential PET-OMat"}, "ground_state": {"method": "r²SCAN", "program": "dft", "energy_above_hull_meV_per_atom": 24, "magnetic_order": "none"}, "notes_on_the_results": {"notes": ["Every transition is moved up by 0.90 eV, which makes the least direct gap 3.11 eV, as in HSE06. The band gap in HSE06 is 2.15 eV, and without phonons nothing is absorbed between the two.", "The transition across r²SCAN's least direct gap, at the zone-boundary point k = (0, 0, 1.5), is allowed: its Kane energy 2|p|²/m is 1.67 eV, as a mean over polarisations (2.4 across c and 0.18 along c). Several states lie at each end, and the Kane energy is summed over those at one end.", "Some polarisation reaches 1 per μm at 3.11 eV, and at 3.28 eV all of them do, a spread of 0.18 eV. By axis, it is first reached at 3.11 eV across c and 3.28 eV along c.", "Up to 10 eV, the mean ε₂, smoothed by 0.1 eV, has peaks of 8.3 at 3.9 eV, 11 at 5.6 eV and 9.6 at 6.2 eV.", "The mean index rises by 0.1865 from 656 to 486 nm, for an Abbe number of 9.4, which doesn't count, since with phonons the crystal would absorb some of that light across its indirect gap.", "Sunlight (AM1.5G) offers 11.5 mA/cm² above the band gap of 2.15 eV, of which a film 500 nm thick on a mirror, with no reflection at its front, absorbs 1.3 by direct transitions. With only the radiative loss of a perfect absorber with that gap, a film's efficiency would be 2.1%. With so indirect a gap a real film also absorbs with a phonon's help, as silicon does, and could be far more efficient.", "Spin–orbit coupling, which is left out, narrows the least direct gap by 0.14 eV, and may move the onsets by as much."]}, "run_times": {"this_property": ["HSE06 single point with band energies (4 atoms, 196 k-points, bands at 5 k-points): 15 s on 16 vCPUs (AMD EPYC).", "r²SCAN single point with independent-particle optics (4 atoms, 242 k-points, 121-point k-mesh for the optics, 44 bands, k·p interpolation between the k-points): 21 s on 4 vCPUs (AMD EPYC).", "r²SCAN single point with independent-particle optics (4 atoms, 242 k-points, 1 k-point for the optics, 13 empty bands): 5 s on 4 vCPUs (AMD EPYC).", "Together these used 5.7 vCPU-minutes."]}}